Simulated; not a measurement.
{"formula": "Rb2Na3TlI6", "space_group": "C2/m", "property": "relaxed structure and formation energy", "method": {"name": "r²SCAN+rVV10", "program": "our DFT code"}, "notes": ["A learned potential took the relaxation's first steps, and DFT finished it. No distortion of lower symmetry was looked for, except any that an order of spins or orbitals brings, so the crystal may be unstable against one.", "The values with spin–orbit coupling rest on a further run, with no atom moved. All the others leave it out. In our tests on six compounds, our DFT code and VASP differed by 0.01 eV per atom on average in the coupling's effect on the formation energy.", "The hull is built from a list of measured and predicted phases of these elements, in the same method. Most of those were relaxed by a learned potential and then loosely by DFT, which in a few left the potential's cell as it was.", "Without spin–orbit coupling, which lowers free atoms of Tl, Pb, Bi and Po, the cohesive energy is too high.", "A label such as Na1 counts that element's sites, in the structure's order.", "The formation energy is relative to bcc Rb, bcc Na, hcp Tl and solid I₂.", "Our list of phases has no other structure of this formula, so none was compared.", "Without spin–orbit coupling, the gap in r²SCAN+rVV10 of a halide of Tl or Pb is typically about 10% too narrow.", "With spin–orbit coupling a gap in r²SCAN+rVV10 is usually too narrow, so it needn't be nearer the real one than the gap without."], "structure": {"cell": {"a": 21.114, "b": 4.74, "c": 9.73, "beta": 105.45}, "sites": [["Rb", "4i", 0.3346, 0, 0.1705], ["Na", "2a", 0, 0, 0], ["Na", "4i", 0.3331, 0, 0.6669], ["Tl", "2c", 0, 0, 0.5], ["I", "4i", 0.1586, 0, 0.102], ["I", "4i", 0.1719, 0, 0.5598], ["I", "4i", 0.4914, 0, 0.7615]], "relaxed_in": "r²SCAN+rVV10", "before_relaxation": {"source": "a calculated one from the Alexandria database", "space_group": "C2/m", "cell": {"a": 21.508, "b": 4.866, "c": 9.895, "beta": 104.65}, "sites": [["Rb", "4i", 0.3342, 0, 0.1713], ["Na", "2a", 0, 0, 0], ["Na", "4i", 0.3339, 0, 0.6675], ["Tl", "2c", 0, 0, 0.5], ["I", "4i", 0.1583, 0, 0.101], ["I", "4i", 0.1716, 0, 0.5592], ["I", "4i", 0.4921, 0, 0.7611]]}}, "values": {"formation_energy_eV_per_atom": -1.408, "energy_above_hull_meV_per_atom": 19, "cohesive_energy_eV_per_atom": 2.75, "band_gap_eV": 3.68, "gap_is_direct": false, "least_direct_gap_eV": 3.81, "density_g_per_cm3": 4.27, "volume_Å3_per_atom": 39.11, "magnetic_order": "none", "formation_energy_with_spin_orbit_eV_per_atom": -1.382, "band_gap_with_spin_orbit_eV": 3.3, "least_direct_gap_with_spin_orbit_eV": 3.33, "dimensions_of_bonding": 3, "is_polar": false, "nearest_neighbours_Å": {"Na–I": 3.22, "Tl–I": 3.52, "Rb–I": 3.55}, "neighbours": {"Rb": "6 I at 3.55 to 3.60 Å [RbI₆ octahedron, angles 83 to 97°]", "Na1": "6 I (2 at 3.23 and 4 at 3.29 Å) [NaI₆ octahedron, angles 86 to 94°]", "Na2": "6 I (3 at 3.22, 2 at 3.24 and 1 at 3.28 Å) [NaI₆ octahedron, angles 86 to 95°]", "Tl": "6 I at 3.52 Å [TlI₆ octahedron, angles 83 to 97°]", "I1": "3 Na (1 at 3.23 and 2 at 3.24 Å) and 3 Rb (2 at 3.59 and 1 at 3.60 Å)", "I2": "3 Na (2 at 3.22 and 1 at 3.28 Å), 1 Tl at 3.52 Å and 2 Rb at 3.57 Å", "I3": "3 Na (1 at 3.22 and 2 at 3.29 Å), 2 Tl at 3.52 Å and 1 Rb at 3.55 Å"}, "lowest_mixture_of_other_formulas": [{"formula": "NaI", "space_group": "Fm-3m", "share_of_atoms": 0.5, "formation_energy_eV_per_atom": -1.472, "structure_is_from": "the Materials Project"}, {"formula": "RbI", "space_group": "Fm-3m", "share_of_atoms": 0.333, "formation_energy_eV_per_atom": -1.71, "structure_is_from": "the Materials Project"}, {"formula": "TlI", "space_group": "Cmcm", "share_of_atoms": 0.167, "formation_energy_eV_per_atom": -0.724, "structure_is_from": "the Materials Project"}], "energy_above_that_mixture_meV_per_atom": 19}, "notes_on_the_results": {"notes": ["Through its 6 I, Na1 shares edges with 6 Na and 2 Tl, and corners with 4 Tl. Through its 6 I, Na2 shares edges with 6 Na and 2 Tl, and a corner with 1 Tl. Through its 6 I, Tl shares edges with 6 Na and 2 Tl, and corners with 6 Na. That count leaves out Rb.", "No moments survive from a start with parallel spins.", "The band gap is indirect, from a point near k = (1, 0.14, −0.5) to the zone-boundary point k = (0.5, 0.5, 0). The least direct gap lies at the zone-boundary point k = (1, 0, −0.5). Here k is in the reciprocal axes of the conventional cell."], "on_the_method": {"known_error": "On compounds with a large volume per atom in our tests, it missed measured formation enthalpies by 0.06 eV per atom and volumes by 1.7% on average. Its competing phases and elements may have used any of our builds. Put on one zero, their energies agreed within 0.13 meV per atom in nine of ten, but about one magnetic run in fifty ended in another state."}}, "run_times": {"relaxation_and_ground_state": ["The learned potential PET-MAD, first guess at the structure, which DFT may not use (12 atoms): 10 s on 4 vCPUs (Intel Xeon).", "Our DFT code, r²SCAN+rVV10 single point, 2 runs (12 atoms): 11 s (15 k-points) and 41 s (24 k-points, spin-polarised) on 4 vCPUs (Intel Xeon).", "Our DFT code, r²SCAN+rVV10 relaxation, 2 runs (12 atoms): 9 s (24 k-points, 5 steps) and 13 s (96 k-points, 2 steps) on 16 vCPUs (Intel Xeon).", "Our DFT code, r²SCAN+rVV10 single point with band energies, 3 runs (12 atoms, 24 k-points): from 12 s (bands at 30 k-points) to 27 s (bands at 74 k-points) on 16 vCPUs, summing to 52 s.", "Our DFT code, r²SCAN+rVV10+SOC single point with band energies, 2 runs (12 atoms, 15 k-points): 15 s (bands at 10 k-points) and 21 s (with a search for the band edges over many further k-points) on 16 vCPUs (Intel Xeon).", "Together these used 33 vCPU-minutes."]}}